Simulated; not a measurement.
{"formula": "TaVO5", "space_group": "Pnma", "property": "band gap under pressure", "method": {"name": "r²SCAN, from cells of slightly less and more volume with the shape and atoms relaxed, at 0 K", "program": "dft", "known_error": "In our tests of r²SCAN on nine mostly stiff crystals without moments, the gap's dE/d ln V was on average 1.0 eV from the measured one and its dE/dP 7 meV per GPa, though a soft crystal's error per GPa can be many times that."}, "notes": ["The slopes leave out spin–orbit coupling, which can change them.", "The remaining notes are on the crystal's structure and ground state.", "In our tests on thirteen oxides of pentavalent V, the gap in r²SCAN was from 13% narrower than the measured one to 30% wider, and more often wider."], "caution": "Some of these results are doubtful; see the notes after them.", "values": {"gap_slope_with_pressure_meV_per_GPa": 8.1, "gap_slope_with_log_volume_eV": -1.01, "least_direct_gap_slope_with_log_volume_eV": -0.47, "hydrostatic_bulk_modulus_GPa": 124}, "structure": {"cell": {"a": 11.896, "b": 5.549, "c": 6.975}, "sites": [["Ta", "4c", 0.0586, 0.25, 0.1573], ["V", "4c", 0.3456, 0.25, 0.9701], ["O", "4a", 0, 0, 0], ["O", "4c", 0.2046, 0.25, 0.0276], ["O", "4c", 0.4233, 0.25, 0.1767], ["O", "8d", 0.1238, -0.0006, 0.3417]], "relaxed_in": "r²SCAN", "starting_structure": "a measured one from the Crystallography Open Database"}, "ground_state": {"method": "r²SCAN", "program": "dft", "energy_above_hull_meV_per_atom": 0, "band_gap_eV": 2.56, "band_gap_with_spin_orbit_eV": 2.55, "magnetic_order": "none"}, "notes_on_the_results": {"notes": ["With 2% less and more volume (steps of 0.02 in ln V), and the shape and atoms relaxed, the pressure changes by +2.45 and −2.52 GPa, which is a bulk modulus of 124 GPa. Each 1% of volume changes a by 0.31%, b by 0.27% and c by 0.42%.", "The r²SCAN gap changes by +19 meV when squeezed and by −22 meV when stretched, so dE/d ln V is −1.01 eV and dE/dP is 8.1 meV per GPa.", "The least direct gap changes by +8 meV when squeezed and by −11 meV when stretched, so its dE/d ln V is −0.47 eV and its dE/dP is 3.8 meV per GPa.", "A slope of under 1 eV in the volume is within the method's error, so even its sign is unsure."]}, "run_times": {"this_property": ["r²SCAN relaxation in a fixed cell, 8 runs (28 atoms, 80 k-points): from 26 s (3 steps) to 92 s (7 steps) on 16 vCPUs, summing to 8.3 min.", "r²SCAN single point with band energies, 3 runs (28 atoms, 24 k-points, bands at 28 k-points): 8 to 15 s each on 16 vCPUs, summing to 33 s.", "Together these used 2.4 vCPU-hours."]}}